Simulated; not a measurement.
{"formula": "FePd9Sn2", "space_group": "P4/mmm", "property": "magnetocrystalline anisotropy and orbital moments", "method": {"name": "r²SCAN with spin–orbit coupling, in the projected form, by second variation, summed by tetrahedra", "program": "dft", "known_error": "On 20 ferromagnetic metals in our tests, given their measured structures and orders, it had the measured easy direction for 16 and the anisotropy constant within a factor of two for 10, but another order can reverse its sign. r²SCAN has no unique form for spins that can tilt. On 60 random magnets with small cells, in the DFT code but with smearing, older PAW data and coarser k-meshes, the spin–orbit part in its multicollinear form, which we trust less, differed from the projected form's by a median of 21%, and had the other sign for 6. In the projected form, second variation came within 10% of self-consistent runs for 56 of the 58 of those that had both."}, "notes": ["The anisotropy is for 0 K, and includes the dipolar energy. We haven't tested the orbital moments against measurements.", "An element's sites are numbered as they come in the structure.", "The remaining notes are on the crystal's structure and ground state.", "r²SCAN puts the magnetic metals Cr, Fe and Co too low in energy beside many of their compounds, so one that has been made can seem unstable, most of all where that element is among its competing phases.", "r²SCAN can give a metal moments that are too large, or that the real one lacks, and can choose the wrong order."], "values": {"anisotropy_constant_MJ_per_m3": -0.44, "anisotropy_energy_meV_per_magnetic_atom": -0.51, "easy_plane_at_right_angles_to": "c", "direction_is_clear_of_the_k_point_error": true, "field_that_turns_it_out_of_the_plane_T": 3.7, "spin_magnetisation_T": 0.3, "orbital_moments_μB": {"spins along c": {"Fe": 0.06, "Pd1": 0.033, "Pd2": 0.005, "Pd3": 0.003, "Pd4": 0.021}, "spins along a": {"Fe": 0.06, "Pd1": 0.031, "Pd2": 0.004, "Pd3": 0.008, "Pd4": 0.02}}}, "structure": {"cell": {"a": 3.969, "c": 11.799}, "sites": [["Fe", "1a", 0, 0, 0], ["Pd", "1c", 0.5, 0.5, 0], ["Pd", "2e", 0, 0.5, 0.5], ["Pd", "2h", 0.5, 0.5, 0.3299], ["Pd", "4i", 0, 0.5, 0.1575], ["Sn", "2g", 0, 0, 0.3281]], "relaxed_in": "r²SCAN", "starting_structure": "a calculated one from the Alexandria database"}, "ground_state": {"method": "r²SCAN", "program": "dft", "energy_above_hull_meV_per_atom": 17, "magnetic_order": "ferromagnetic"}, "notes_on_the_results": {"notes": ["Spin–orbit coupling is added to the collinear state by second variation. In r²SCAN the spin moments within atomic spheres are Fe 3.64, Pd1 0.27, Pd2 0.03, Pd3 0.07, Pd4 0.20 μB.", "The spins lie in the plane at right angles to c. Along c they cost 0.51 meV per magnetic atom more, so K = −0.44 MJ/m³, to within about 0.03 from the k-points and how they are summed.", "In meV per magnetic atom, the energy along a less that along c is made of −0.398 from spin–orbit coupling in second variation with smearing, −0.046 from removing the smearing and −0.063 from the dipolar fields between the atoms (without a sample's shape). Half the change in each element's spin–orbit energy is Fe +0.045, Pd −0.329, Sn −0.091. That splits what two elements cause together equally between them, and would add up to the first part if second order were exact.", "Orbital moments are means over a site's atoms, projected on orthogonalised (Löwdin) atomic orbitals, in second variation, and positive where parallel to the atom's spin.", "As a magnet it has no easy axis, and so no magnetic hardness.", "The dipolar part is summed over the spin density of the run without spin–orbit coupling. It leaves out each atom's field on itself, taking an atom to be all the points that lie nearest to it.", "In its projected form, r²SCAN sees the spin density only along the direction that is being tested, so a tilt of the spins away from that direction has no exchange field.", "The finest k-mesh has 1,600 points. The directions' energies are summed on it by tetrahedra, which have no smearing but converge more slowly with the k-mesh. The density, the spin and orbital moments and the elements' shares have a Gaussian smearing of 0.1 eV. The PAW data and the cutoff, of 561 eV, are the defaults of the DFT code."]}, "run_times": {"this_property": ["r²SCAN single point (12 atoms, 200 k-points, spin-polarised): 28 s on 4 vCPUs (Intel Xeon).", "NumPy and SciPy, dipolar sum over the spin density: 7 s on 4 vCPUs (Intel Xeon).", "r²SCAN single point with force-theorem magnetic anisotropy, continued from the converged state (12 atoms, 200 k-points, 1,600-point k-mesh for the non-self-consistent bands, spin-polarised): 4.8 min on 4 vCPUs (Intel Xeon).", "Together these used 22 vCPU-minutes."]}}